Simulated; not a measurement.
{"formula": "NaVO3", "space_group": "C2/c", "property": "band gap under pressure", "method": {"name": "r²SCAN, from cells of slightly less and more volume with the shape and atoms relaxed, at 0 K", "program": "dft", "known_error": "In our tests of r²SCAN on nine mostly stiff crystals without moments, the gap's dE/d ln V was on average 1.0 eV from the measured one and its dE/dP 7 meV per GPa, though a soft crystal's error per GPa can be many times that."}, "notes": ["The remaining notes are on the crystal's structure and ground state.", "A measured crystal that otherwise matches it is reported with a distortion to a lower symmetry, which the calculated one lacks.", "In a chromate or an alkali metal's vanadate, the gap in r²SCAN can be too wide, as four were by 15 to 23% in our tests."], "caution": "Some of these results are doubtful; see the notes after them.", "values": {"gap_slope_with_pressure_meV_per_GPa": -16.4, "gap_slope_with_log_volume_eV": 0.55, "least_direct_gap_slope_with_log_volume_eV": 0.34, "hydrostatic_bulk_modulus_GPa": 33.2}, "structure": {"cell": {"a": 10.615, "b": 9.424, "c": 5.877, "beta": 109.62}, "sites": [["Na", "4e", 0, 0.088, 0.25], ["Na", "4e", 0, 0.7159, 0.25], ["V", "8f", 0.2078, 0.4102, 0.2327], ["O", "8f", 0.1276, 0.1001, 0.6662], ["O", "8f", 0.1434, 0.2513, 0.1738], ["O", "8f", 0.1476, 0.4967, 0.4498]], "relaxed_in": "r²SCAN", "starting_structure": "a measured one from the Crystallography Open Database"}, "ground_state": {"method": "r²SCAN", "program": "dft", "energy_above_hull_meV_per_atom": 0, "band_gap_eV": 3.62, "magnetic_order": "none"}, "notes_on_the_results": {"notes": ["With 2% less and more volume (steps of 0.02 in ln V), and the shape and atoms relaxed, the pressure changes by +0.69 and −0.64 GPa, which is a bulk modulus of 33.2 GPa. Each 1% of volume changes a by 0.27%, b by 0.60% and c by 0.20%, and the angles too.", "The r²SCAN gap changes by −11 meV when squeezed and by +11 meV when stretched, so dE/d ln V is 0.55 eV and dE/dP is −16.4 meV per GPa.", "The least direct gap changes by −7 meV when squeezed and by +7 meV when stretched, so its dE/d ln V is 0.34 eV and its dE/dP is −10.2 meV per GPa.", "A slope of under 1 eV in the volume is within the method's error, so even its sign is unsure.", "The remaining notes are on the crystal's structure and ground state.", "The crystal's relaxation began in space group Cc with 20 atoms in the primitive cell, and ended within 0.03 Å of the higher symmetry of space group C2/c."]}, "run_times": {"this_property": ["r²SCAN relaxation in a fixed cell, 9 runs (20 atoms, 144 k-points): from 11 s (1 step) to 37 s (6 steps) on 16 vCPUs (AMD EPYC), summing to 3.2 min.", "r²SCAN single point with band energies, 3 runs (20 atoms, 36 k-points): from 9 s to 10 s (both of those: bands at 63 k-points) on 16 vCPUs (AMD EPYC), summing to 28 s.", "Together these used 59 vCPU-minutes."]}}